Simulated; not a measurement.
{"formula": "Tb3Si2S8I", "space_group": "C2/c", "property": "orbital make-up of the electronic states", "method": {"name": "r²SCAN, with Löwdin's projections of the states", "program": "our DFT code", "known_error": "In our tests on 61 crystals, our DFT code and VASP agreed within 0.05 eV on a centre and 1 point on a share nine times in ten, but another choice of orbitals often changes a share by 10 to 60% of itself, and typically moves a centre by 0.1 eV, or by 0.3 for an early metal's d and 0.7 for a metal's p."}, "notes": ["Our DFT code projects the states on free atoms' orbitals, made orthogonal by Löwdin's method, and our own script averages over energy, so counts and shares are approximate.", "A shell's centre is the mean energy of the middle 80% of its filled states, over all its element's atoms, and its marks are the means around their 10% and 90% points. Its count includes its share of the bonds, so a formally empty shell has one too.", "Energies are from the valence-band top, and states are counted down to −17 eV. A shell may have gaps between its marks, so its centre is a mean and needn't be a level. Weight in a distant band can pull a mark far out, and the centre too.", "The shares of the highest filled and the lowest empty state are means over any states that are degenerate with them. Those within 0.3 eV can differ, since a flatter band nearby can outweigh that state.", "The rest of the states lies in shells that aren't named, such as most elements' outer s, or in no orbital, as between the atoms. Most metals' empty p shells aren't projected on, so their neighbours' counts and shares take in part of that weight.", "The d shell of Tb is wide enough to take in part of the neighbours' states, so its weight in the filled states can be too high.", "These states are calculated without spin–orbit coupling, which would split I 5p.", "The remaining notes are on the crystal's structure and ground state.", "Tb is calculated as trivalent, with its 4f electrons held in the core, so their moment and levels are left out. Its PAW file is pslibrary's, regenerated with an added f projector that was set by agreement with VASP.", "The gap in r²SCAN is usually too narrow, but the 4f levels that are left out, above all Pr's and Tb's, can really lie inside a wide gap, and make the real one narrower still.", "With spin–orbit coupling a gap in r²SCAN is usually too narrow, so it needn't be nearer the real one than the gap without.", "The ground state's values with spin–orbit coupling are our DFT code's without it, plus the changes that VASP finds in r²SCAN, since our DFT code can't add it with our PAW files that hold 4f electrons in the core."], "caution": "The crystal's structure or ground state is in some doubt; see the notes after the results.", "values": {"filled_shells": {"Tb 5d": {"electrons_per_atom": 1.7, "centre_eV": null, "lower_mark_eV": null, "upper_mark_eV": -0.7}, "Si 3p": {"electrons_per_atom": 2.2, "centre_eV": null, "lower_mark_eV": null, "upper_mark_eV": -2.6}, "S 3p": {"electrons_per_atom": 4.7, "centre_eV": -2.4, "lower_mark_eV": null, "upper_mark_eV": -0.6}, "I 5p": {"electrons_per_atom": 5.3, "centre_eV": -1.17, "lower_mark_eV": -3.2, "upper_mark_eV": -0.2}}, "shares_within_0.3_eV_of_the_valence_band_top_percent": {"S 3p": 55, "I 5p": 37, "Tb 5d": 5, "Si 3p": 1, "the rest": 3}, "shares_within_0.3_eV_of_the_conduction_band_bottom_percent": {"Tb 5d": 63, "S 3p": 8, "Si 3p": 5, "I 5p": 1, "the rest": 23}, "shares_of_the_highest_filled_state_percent": {"S 3p": 67, "I 5p": 27, "Tb 5d": 3, "the rest": 2}, "shares_of_the_lowest_empty_state_percent": {"Tb 5d": 60, "S 3p": 11, "Si 3p": 3, "I 5p": 1, "the rest": 25}}, "structure": {"cell": {"a": 15.743, "b": 7.649, "c": 10.665, "beta": 99.41}, "sites": [["Tb", "4e", 0, 0.1143, 0.25], ["Tb", "8f", 0.2014, 0.3745, 0.6802], ["Si", "8f", 0.158, 0.0383, 0.0241], ["S", "8f", 0.0682, 0.1641, 0.5319], ["S", "8f", 0.1432, 0.2514, 0.1442], ["S", "8f", 0.147, 0.0982, 0.829], ["S", "8f", 0.2178, 0.4332, 0.4131], ["I", "4e", 0, 0.5199, 0.25]], "relaxed_in": "r²SCAN", "starting_structure": "a measured one from the Crystallography Open Database"}, "ground_state": {"method": "r²SCAN", "program": "our DFT code", "energy_above_hull_meV_per_atom": 13, "magnetic_order_without_4f_moments": "none"}, "notes_on_the_results": {"notes": ["Part of Tb 5d lies far down, among the s bands, which pull its lower mark down to −11.6 eV, and can pull its centre too, which comes out at −3.30 eV, so neither is given as a value.", "Part of Si 3p lies far down, among the s bands, which pull its lower mark down to −12.6 eV, and can pull its centre too, which comes out at −7.01 eV, so neither is given as a value.", "Part of S 3p lies far down, among the s bands, which pull its lower mark down to −5.1 eV, so that isn't given as a value.", "The remaining notes are on the crystal's structure and ground state.", "The ground state's band edges weren't searched for again with spin–orbit coupling, so its gap with that may be too wide."]}, "run_times": {"this_property": ["Our DFT code, r²SCAN single point with density of states (28 atoms, 48 k-points, 384-point k-mesh for the density of states): 78 s on 16 vCPUs (AMD EPYC)."]}}